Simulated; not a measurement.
{"formula": "LuTaO4", "space_group": "C2/c", "property": "phonon spectrum", "method": {"name": "harmonic phonons by finite displacements in r²SCAN", "program": "The DFT code for the forces and phonopy 4.13 for the interpolation, with our own scripts for the force constants and sums", "known_error": "In our tests of r²SCAN on insulators without moments, the highest optical frequency at Γ, without any longitudinal shift, was typically 1.3% from the measured one (91 crystals) and the entropy at 298 K 1.2% (62), with nine in ten within about 6 and 4%, but one soft polar mode was 30% too low."}, "notes": ["The force constants are from frozen waves at 9 distinct wavevectors, on a superlattice that is at least 12 Å across.", "The LO–TO splitting is from Born charges and ε∞ found by perturbation theory with r²SCAN.", "The optical frequencies at Γ are without the shift of the longitudinal modes.", "The sums over the modes are given whether or not the crystal survives to each temperature, and leave out anharmonicity and thermal expansion.", "An instability between the calculated wavevectors could be missed, as could a weak one to a uniform strain.", "The Debye temperature is that of a Debye spectrum with the same mean frequency, and can lie far from the usual one, which rests on the sound waves.", "The dispersion's lines are in the reciprocal axes of the conventional cell, and run from Γ up to the wave that doubles the primitive cell. A point with * is interpolated, which is least sure for the lowest branches, and can make a real mode imaginary. At ζ = 0 the longitudinal modes have their shift for that direction.", "Wavevectors q are in the reciprocal axes of the conventional cell. After ≡ comes the shortest equivalent one.", "The values leave out spin–orbit coupling.", "The remaining notes are on the crystal's structure and ground state.", "In a wide-gap oxide of Ti, V, Nb, Ta, Mo or W, the gap in r²SCAN is typically 0 to 15% below the measured edge of absorption, by our tests."], "structure": {"cell": {"a": 6.918, "b": 10.831, "c": 5.025, "beta": 131.04}, "sites": [["Lu", "4e", 0, 0.1314, 0.25], ["Ta", "4e", 0, 0.6033, 0.25], ["O", "8f", 0.1612, 0.2887, 0.6608], ["O", "8f", 0.246, 0.4684, 0.2173]], "relaxed_in": "r²SCAN", "starting_structure": "a calculated one from the Materials Project"}, "values": {"has_imaginary_modes": false, "highest_frequency_cm-1": 843, "optical_frequencies_at_gamma_cm-1": [103, 106, 123, 127, 157, 165, 167, 172, 175, 182, 195, 234, 254, 293, 323, 340, 342, 345, 384, 398, 427, 440, 455, 492, 546, 554, 646, 663, 676, 678, 717, 803, 824], "highest_longitudinal_frequency_at_gamma_cm-1": 832, "frequencies_at_zone_boundary_cm-1": {"q = (1, 0, 0) ≡ (0, 1, 0)": [61, 63, 89, 91, 95, 125, 131, 134, 149, 150, 157, 168, 187, 200, 250, 271, 283, 293, 315, 346, 417, 422, 436, 441, 443, 459, 504, 529, 551, 668, 677, 704, 715, 718, 829, 829], "q = (1/2, 1/2, 1/2)": [68, 88, 94, 109, 120, 125, 136, 147, 157, 158, 175, 177, 226, 247, 255, 284, 318, 322, 331, 355, 369, 381, 394, 447, 459, 476, 491, 503, 609, 615, 663, 670, 692, 796, 806, 843], "q = (1/2, 1/2, 0)": [74, 86, 99, 101, 112, 134, 137, 146, 157, 164, 165, 188, 208, 222, 227, 273, 295, 319, 330, 356, 383, 388, 423, 426, 455, 468, 487, 505, 615, 648, 651, 655, 728, 766, 820, 821], "q = (1, 0, 1/2)": [84, 84, 99, 99, 114, 114, 125, 125, 174, 174, 197, 197, 236, 236, 260, 260, 341, 341, 360, 360, 368, 368, 425, 425, 467, 467, 492, 492, 611, 611, 654, 654, 737, 737, 824, 824], "q = (0, 0, 1/2)": [87, 87, 97, 97, 111, 111, 123, 123, 175, 175, 197, 197, 246, 246, 305, 305, 328, 328, 343, 343, 368, 368, 400, 400, 464, 464, 492, 492, 611, 611, 661, 661, 741, 741, 818, 818]}, "dispersion_cm-1": {"(ζ, 0, 0)": {"ζ = 0": [0, 0, 0, 103, 106, 123, 127, 157, 167, 172, 175, 181, 195, 221, 234, 254, 293, 323, 340, 345, 380, 384, 407, 427, 440, 455, 491, 554, 611, 646, 676, 678, 717, 768, 803, 824], "ζ = 1/2*": [71, 74, 102, 103, 121, 134, 135, 142, 157, 158, 171, 189, 209, 221, 229, 256, 298, 312, 336, 367, 369, 422, 425, 426, 429, 474, 482, 504, 615, 644, 654, 657, 742, 754, 819, 821], "ζ = 1": [61, 63, 89, 91, 95, 125, 131, 134, 149, 150, 157, 168, 187, 200, 250, 271, 283, 293, 315, 346, 417, 422, 436, 441, 443, 459, 504, 529, 551, 668, 677, 704, 715, 718, 829, 829]}, "(0, ζ, 0)": {"ζ = 0": [0, 0, 0, 103, 106, 123, 129, 157, 165, 167, 172, 175, 182, 195, 234, 283, 323, 336, 340, 342, 345, 384, 398, 427, 455, 491, 506, 546, 563, 663, 676, 678, 717, 735, 824, 832], "ζ = 1/2*": [31, 39, 73, 102, 104, 110, 127, 145, 154, 167, 168, 170, 186, 198, 240, 282, 306, 311, 316, 340, 383, 404, 423, 428, 456, 479, 505, 547, 549, 664, 677, 689, 717, 729, 826, 831], "ζ = 1": [61, 63, 89, 91, 95, 125, 131, 134, 149, 150, 157, 168, 187, 200, 250, 271, 283, 293, 315, 346, 417, 422, 436, 441, 443, 459, 504, 529, 551, 668, 677, 704, 715, 718, 829, 829]}, "(0, 0, ζ)": {"ζ = 0": [0, 0, 0, 103, 106, 123, 127, 157, 165, 167, 175, 180, 195, 234, 247, 254, 293, 323, 340, 344, 345, 384, 416, 427, 440, 455, 491, 554, 646, 654, 676, 678, 717, 760, 803, 824], "ζ = 1/4": [56, 60, 100, 101, 119, 120, 133, 135, 152, 169, 185, 200, 224, 240, 249, 283, 315, 315, 331, 344, 363, 371, 409, 429, 445, 467, 486, 524, 627, 652, 658, 668, 720, 758, 813, 821], "ζ = 1/2": [87, 87, 97, 97, 111, 111, 123, 123, 175, 175, 197, 197, 246, 246, 305, 305, 328, 328, 343, 343, 368, 368, 400, 400, 464, 464, 492, 492, 611, 611, 661, 661, 741, 741, 818, 818]}}, "density_of_states": {"bin_width_cm-1": 50, "percent_of_modes": [1, 8, 14, 12, 6, 6, 9, 6, 7, 8, 2, 2, 4, 6, 3, 2, 6]}, "mean_frequency_cm-1": 363, "mean_frequency_by_element_cm-1": {"Lu": 132, "Ta": 186, "O": 464}, "debye_temperature_of_the_mean_frequency_K": 695, "widest_gap_cm-1": 0, "zero_point_energy_meV_per_atom": 67.4, "vibrational_free_energy_meV_per_atom": {"50 K": 67, "100 K": 65, "200 K": 55, "298 K": 38, "600 K": -51, "1000 K": -224}, "vibrational_entropy_J_per_K_mol_atoms": {"50 K": 1.5, "100 K": 5.5, "200 K": 13.6, "298 K": 20.4, "600 K": 35.2, "1000 K": 47.3}, "isochoric_heat_capacity_J_per_K_mol_atoms": {"50 K": 3.4, "100 K": 8.4, "200 K": 15.1, "298 K": 18.9, "600 K": 23.0, "1000 K": 24.2}, "isochoric_specific_heat_at_298_K_J_per_g_K": 0.27, "mean_on_site_force_constant_N_per_m": {"Lu": 217, "Ta": 619, "O": 239}, "rms_displacement_along_one_axis_at_298_K_Å": {"Lu": 0.063, "Ta": 0.057, "O": 0.076}, "rms_displacement_along_one_axis_at_0_K_Å": {"Lu": 0.029, "Ta": 0.027, "O": 0.054}, "rms_displacement_by_axis_at_298_K_Å": {"Lu": {"a": 0.063, "b": 0.062, "c": 0.064}, "Ta": {"a": 0.057, "b": 0.06, "c": 0.052}, "O": {"a": 0.077, "b": 0.074, "c": 0.077}}}, "ground_state": {"method": "r²SCAN", "program": "dft", "energy_above_hull_meV_per_atom": 0, "magnetic_order": "none"}, "notes_on_the_results": {"notes": ["The zone's boundary is listed only where a wave doubles the cell. The softest mode there has 53% of its kinetic energy on Lu and 40% on Ta, and moves the atoms mostly along a. Lu moves furthest.", "The spectrum has no gap wider than 6 cm⁻¹."]}, "run_times": {"this_property": ["r²SCAN single point, 21 runs (12 atoms, 128 k-points): 13 to 25 s each on 4 vCPUs (AMD EPYC), summing to 7.4 min.", "r²SCAN single point, 100 runs: from 12 s (24 atoms, 64 k-points) to 50 s (48 atoms, 32 k-points) on 16 vCPUs (AMD EPYC), summing to 40 min.", "r²SCAN DFPT permittivity and Born charges with their ground state (12 atoms, 75 k-points, further k-points of its own for the field's response): 12 s on 16 vCPUs (AMD EPYC).", "phonopy, phonon spectrum and thermal properties from given force constants (12 atoms): 19 s on 4 vCPUs (Intel Xeon).", "phonopy, phonon density of states from given force constants (12 atoms): 9 s on 4 vCPUs (Intel Xeon).", "phonopy, phonon dispersion from given force constants (12 atoms): 2 s on 4 vCPUs (Intel Xeon).", "Together these used 11 vCPU-hours."]}}